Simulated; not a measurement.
{"formula": "CsBiBe2Br8", "space_group": "R-3", "property": "relaxed structure and formation energy", "method": {"name": "r²SCAN+rVV10", "program": "dft"}, "notes": ["The values with spin–orbit coupling rest on a further run, with no atom moved. All the others leave it out. In our tests on four compounds of Pb, formation energies lay 0.12 eV per atom below measured enthalpies on average without the coupling, and 0.03 below with it.", "The hull is built from a list of measured and predicted phases of these elements, in the same method. Most of those were relaxed by a learned potential and then loosely by DFT, which in a few left the potential's cell as it was.", "Without spin–orbit coupling, which lowers free atoms of Tl, Pb, Bi and Po, the cohesive energy is too high.", "A label such as Br1 counts that element's sites, in the structure's order.", "Our list of phases has no other structure of this formula, so none was compared.", "Without spin–orbit coupling, the gap in r²SCAN+rVV10 of a compound of Pb, Bi or Po can be far wider than the real one, as it is in PbTe and Bi₂Te₃.", "With spin–orbit coupling a gap in r²SCAN+rVV10 is usually too narrow, so it needn't be nearer the real one than the gap without."], "caution": "Some of these results are doubtful; see the notes after them.", "values": {"formation_energy_eV_per_atom": -1.19, "energy_above_hull_meV_per_atom": 26, "cohesive_energy_eV_per_atom": 3.1, "band_gap_eV": 3.13, "gap_is_direct": false, "least_direct_gap_eV": 3.21, "density_g_per_cm3": 4.59, "volume_Å3_per_atom": 30.13, "magnetic_order": "none", "formation_energy_with_spin_orbit_eV_per_atom": -1.157, "band_gap_with_spin_orbit_eV": 1.98, "least_direct_gap_with_spin_orbit_eV": 1.98, "dimensions_of_bonding": 3, "is_polar": false, "nearest_neighbours_Å": {"Be–Br": 2.09, "Bi–Br": 2.88, "Cs–Br": 3.81}, "neighbours": {"Cs": "12 Br at 3.81 Å [CsBr₁₂ cuboctahedron]", "Bi": "6 Br at 2.88 Å [BiBr₆ octahedron]", "Be": "4 Br (1 at 2.09 and 3 at 2.23 Å) [BeBr₄ tetrahedron]", "Br1": "1 Be at 2.09 Å and 3 Cs at 3.81 Å", "Br2": "1 Be at 2.23 Å, 1 Bi at 2.88 Å and 1 Cs at 3.81 Å"}, "lowest_mixture_of_other_formulas": [{"formula": "CsBe2Br5", "space_group": "C2", "share_of_atoms": 0.667, "formation_energy_eV_per_atom": -1.417, "structure_is_by_analogy": true}, {"formula": "BiBr3", "space_group": "C2/m", "share_of_atoms": 0.333, "formation_energy_eV_per_atom": -0.814, "structure_is_from": "the Materials Project"}], "energy_above_that_mixture_meV_per_atom": 26}, "structure": {"cell": {"a": 6.581, "c": 28.92}, "sites": [["Cs", "3a", 0, 0, 0], ["Bi", "3b", 0, 0, 0.5], ["Be", "6c", 0, 0, 0.2513], ["Br", "6c", 0, 0, 0.3237], ["Br", "18f", 0.0179, 0.3267, 0.7752]], "relaxed_in": "r²SCAN+rVV10", "before_relaxation": {"source": "a calculated one from the Alexandria database", "space_group": "R-3", "cell": {"a": 6.682, "c": 32.169}, "sites": [["Cs", "3a", 0, 0, 0], ["Bi", "3b", 0, 0, 0.5], ["Be", "6c", 0, 0, 0.2431], ["Br", "6c", 0, 0, 0.3091], ["Br", "18f", 0.01, 0.3211, 0.7794]]}}, "notes_on_the_results": {"notes": ["DFT reaches this structure both by itself and after a learned potential has taken the relaxation's first steps. No distortion of lower symmetry was looked for, except any that an order of spins or orbitals brings, so the crystal may be unstable against one.", "The crystal's relaxation moved far from the starting structure.", "Through its 6 Br, Bi shares corners with 6 Be. Through its 4 Br, Be shares corners with 3 Bi. That count leaves out Cs.", "The formation energy is relative to bcc Cs, rhombohedral Bi, hcp Be and solid Br₂.", "No moments survive from a start with parallel spins.", "The band gap is indirect, from a point near k = (0.24, 0.31, 0.7) to the zone-boundary point k = (0.5, 0, 0.5). The least direct gap lies at the zone-boundary point k = (0, 0.5, 1). Here k is in the reciprocal axes of the conventional cell."], "on_the_method": {"known_error": "On compounds with a large volume per atom in our tests, it missed measured formation enthalpies by 0.06 eV per atom and volumes by 1.7% on average. Its competing phases and elements may have used any of our builds. Put on one zero, their energies agreed within 0.13 meV per atom in nine of ten, but about one magnetic run in fifty ended in another state."}}, "run_times": {"relaxation_and_ground_state": ["The learned potential PET-MAD, first guess at the structure, which DFT may not use (12 atoms): 10 s on 4 vCPUs (AMD EPYC).", "r²SCAN+rVV10 single point, 4 runs (12 atoms): from 5 s (25 k-points) to 20 s (32 k-points, spin-polarised) on 4 vCPUs (Intel Xeon), summing to 52 s.", "r²SCAN+rVV10 relaxation, 2 runs (12 atoms, 6 steps): 9 s (25 k-points) and 12 s (32 k-points) on 16 vCPUs (Intel Xeon).", "r²SCAN+rVV10 relaxation (12 atoms, 25 k-points, 2 steps): 8 s on 4 vCPUs (Intel Xeon).", "r²SCAN+rVV10 single point with band energies, 3 runs (12 atoms, 32 k-points): from 7 s (bands at 52 k-points) to 10 s (bands at 62 k-points) on 16 vCPUs (Intel Xeon), summing to 25 s.", "r²SCAN+rVV10+SOC single point with band energies, 2 runs (12 atoms, 25 k-points): 10 s (bands at 8 k-points) and 10 s (with a search for the band edges over many further k-points) on 16 vCPUs (Intel Xeon).", "Together these used 22 vCPU-minutes."]}}